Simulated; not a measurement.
{"formula": "Cu4SiP10", "space_group": "R3m", "property": "relaxed structure and formation energy", "method": {"name": "r²SCAN", "program": "dft", "known_error": "On compounds other than oxides and halides in our tests, it missed measured formation enthalpies by 0.06 eV per atom and volumes by 1.6% on average. Its competing phases and elements may have used any of our builds. Put on one zero, their energies agreed within 0.13 meV per atom in nine of ten, but about one magnetic run in fifty ended in another state."}, "notes": ["A learned potential took the relaxation's first steps, and DFT finished it. No distortion of lower symmetry was looked for, except any that an order of spins or orbitals brings, so the crystal may be unstable against one.", "The hull is built from a list of measured and predicted phases of these elements, in the same method. Most of those were relaxed by a learned potential and then loosely by DFT, which in a few left the potential's cell as it was.", "In our tests the cohesive energies of 22 transition metals missed by 0.4 eV per atom on average, and a compound carries its elements' errors in proportion.", "The states at the Fermi level are averaged over about 0.1 eV.", "A label such as Cu1 counts that element's sites, in the structure's order.", "The formation energy is relative to fcc Cu, diamond Si and black P (measured enthalpies usually start from red P or else from white P, which lies higher).", "Our list of phases has no other structure of this formula, so none was compared."], "values": {"formation_energy_eV_per_atom": -0.12, "energy_above_hull_meV_per_atom": 66, "cohesive_energy_eV_per_atom": 3.73, "band_gap_eV": 0.0, "states_at_fermi_level_per_eV_per_atom": 0.04, "unenhanced_sommerfeld_coefficient_mJ_per_K2_per_mol_of_atoms": 0.09, "density_g_per_cm3": 3.94, "volume_Å3_per_atom": 16.65, "magnetic_order": "none", "dimensions_of_bonding": 3, "is_polar": true, "nearest_neighbours_Å": {"P–P": 2.16, "Cu–P": 2.18, "Si–P": 2.5}, "neighbours": {"Cu1": "4 P (3 at 2.18 and 1 at 2.20 Å) [CuP₄ tetrahedron]", "Cu2": "3 P (2 at 2.33 and 1 at 2.37 Å), 1 Si at 2.60 Å and 2 Cu at 2.78 Å", "Si": "3 P at 2.50 Å and 3 Cu at 2.60 Å", "P1 and P4": "3 P at 2.16 to 2.19 Å and 1 Cu at 2.18 to 2.20 Å", "P2": "2 P at 2.16 Å and 2 Cu at 2.33 Å", "P3": "2 P at 2.19 Å, 1 Cu at 2.37 Å and 1 Si at 2.50 Å"}, "lowest_mixture_of_other_formulas": [{"formula": "CuP2", "space_group": "P2_1/c", "share_of_atoms": 0.5, "formation_energy_eV_per_atom": -0.169, "structure_is_from": "the Materials Project"}, {"formula": "Cu2P7", "space_group": "C2/m", "share_of_atoms": 0.3, "formation_energy_eV_per_atom": -0.154, "structure_is_from": "the Materials Project"}, {"formula": "CuSi2P3", "space_group": "Cc", "share_of_atoms": 0.2, "formation_energy_eV_per_atom": -0.275, "structure_is_from": "Alexandria"}], "energy_above_that_mixture_meV_per_atom": 66}, "structure": {"cell": {"a": 7.048, "c": 17.418}, "sites": [["Cu", "3a", 0, 0, 0], ["Cu", "9b", 0.1313, 0.8687, 0.4697], ["Si", "3a", 0, 0, 0.5875], ["P", "3a", 0, 0, 0.1261], ["P", "9b", 0.1653, 0.8347, 0.8309], ["P", "9b", 0.1648, 0.8352, 0.3355], ["P", "9b", 0.1668, 0.8332, 0.9546]], "relaxed_in": "r²SCAN", "before_relaxation": {"source": "a guess, made by putting other elements into another crystal's structure, and relaxing or resizing it with learned potentials", "space_group": "R3m", "cell": {"a": 7.049, "c": 17.482}, "sites": [["Cu", "3a", 0, 0, 0], ["Cu", "9b", 0.1287, 0.8713, 0.4683], ["Si", "3a", 0, 0, 0.5838], ["P", "3a", 0, 0, 0.1259], ["P", "9b", 0.1642, 0.8358, 0.8293], ["P", "9b", 0.1662, 0.8338, 0.3322], ["P", "9b", 0.1669, 0.8331, 0.9524]]}}, "notes_on_the_results": {"notes": ["Through its 4 P, Cu1 shares no corner. Through its 3 P, Cu2 shares corners with 2 Cu (Cu–P–Cu 133°) and 1 Si. Through its 3 P, Si shares corners with 3 Cu.", "The relaxed crystal is itself among the listed phases, one built by analogy with a form of Cu₄SnP₁₀.", "No moments survive from a start with parallel spins.", "It has no gap, as the valence and conduction bands overlap, by at least 0.57 eV."]}, "run_times": {"relaxation_and_ground_state": ["The learned potential PET-MAD, first guess at the structure, which DFT may not use (15 atoms): 8 s on 4 vCPUs (AMD EPYC).", "r²SCAN single point, 4 runs (15 atoms): from 10 s (5×5×5 k-mesh, light settings) to 22 s (5×5×5 k-mesh, spin-polarised, light settings) on 4 vCPUs (AMD EPYC), summing to 71 s.", "r²SCAN relaxation (15 atoms, 196 k-points, 7 steps): 16 s on 16 vCPUs (AMD EPYC).", "r²SCAN single point with band energies, 2 runs (15 atoms, 6×6×6 k-mesh): 14 s (bands at 111 k-points) and 22 s (bands at 362 k-points) on 16 vCPUs (AMD EPYC).", "r²SCAN single point with band energies (15 atoms, 6×6×6 k-mesh, bands at 25 k-points): 24 s on 4 vCPUs (AMD EPYC).", "Together these used 21 vCPU-minutes."]}}